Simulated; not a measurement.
{"formula": "PtAsP", "space_group": "P2_1/c", "property": "orbital make-up of the electronic states", "method": {"name": "r²SCAN, with Löwdin's projections of the states", "program": "our DFT code", "known_error": "In our tests on 61 crystals, our DFT code and VASP agreed within 0.05 eV on a centre and 1 point on a share nine times in ten, but another choice of orbitals often changes a share by 10 to 60% of itself, and typically moves a centre by 0.1 eV, or by 0.3 for an early metal's d and 0.7 for a metal's p."}, "notes": ["Our DFT code projects the states on free atoms' orbitals, made orthogonal by Löwdin's method, and our own script averages over energy, so counts and shares are approximate.", "A shell's centre is the mean energy of the middle 80% of its filled states, over all its element's atoms, and its marks are the means around their 10% and 90% points. Its count includes its share of the bonds, so a formally empty shell has one too.", "Energies are from the Fermi level, and states are counted down to −12 eV, or −17 for As 4s, As 4p and P 3p. A shell may have gaps between its marks, so its centre is a mean and needn't be a level. Weight in a distant band can pull a mark far out, and the centre too.", "Densities of states are of both spins, and are converged to about 5%, except beside narrow peaks and in dips. Those at the Fermi level are averaged over about 0.1 eV, so beside a steep edge they take in its tail.", "The rest of the states lies in shells that aren't named, such as most elements' outer s, or in no orbital, as between the atoms. Most metals' empty p shells aren't projected on, so their neighbours' counts and shares take in part of that weight.", "These states are calculated without spin–orbit coupling, which would split Pt 5d."], "caution": "The crystal's structure or ground state is in some doubt; see the notes after the results.", "structure": {"cell": {"a": 6.023, "b": 5.875, "c": 6.016, "beta": 102.17}, "sites": [["Pt", "4e", 0.2387, 0.0096, 0.246], ["As", "4e", 0.3464, 0.6176, 0.154], ["P", "4e", 0.1471, 0.1172, 0.8526]], "relaxed_in": "r²SCAN", "starting_structure": "a calculated one from the Alexandria database"}, "values": {"filled_shells": {"Pt 5d": {"electrons_per_atom": 8.6, "centre_eV": -4.93, "lower_mark_eV": -7.1, "upper_mark_eV": -3.1}, "As 4s": {"electrons_per_atom": 1.7, "centre_eV": -11.7, "lower_mark_eV": -14.0, "upper_mark_eV": -5.5}, "As 4p": {"electrons_per_atom": 3.4, "centre_eV": -4.27, "lower_mark_eV": -8.5, "upper_mark_eV": -1.3}, "P 3p": {"electrons_per_atom": 3.5, "centre_eV": -4.61, "lower_mark_eV": -8.5, "upper_mark_eV": -1.4}}, "states_at_the_fermi_level_per_eV_per_atom": 0.038, "mean_states_per_eV_per_atom_in_ranges_from_the_fermi_level": {"−1.5 to 0 eV": 0.21, "−0.3 to 0 eV": 0.036, "0 to 0.3 eV": 0.04, "0 to 1.5 eV": 0.28}, "shares_at_the_fermi_level_percent": {"P 3p": 27, "As 4p": 26, "Pt 5d": 26, "As 4s": 7, "the rest": 15}, "states_at_the_fermi_level_per_eV_per_atom_of_its_element": {"Pt 5d": 0.029, "As 4s": 0.008, "As 4p": 0.03, "P 3p": 0.03}}, "ground_state": {"method": "r²SCAN", "program": "our DFT code", "energy_above_hull_meV_per_atom": 54, "magnetic_order": "none"}, "notes_on_the_results": {"notes": ["Within 1.5 eV of the Fermi level the density of states, per eV and atom and averaged over about 0.1 eV, is highest (0.52) at +1.45 eV. Within 1.5 eV of the Fermi level it is lowest (0.029) at −0.10 eV.", "The remaining notes are on the crystal's structure and ground state.", "Another structure of this formula, one from the Materials Project in space group P2_13, lies 36 meV per atom below the crystal."]}, "run_times": {"this_property": ["Our DFT code, r²SCAN single point with density of states (12 atoms, 6×6×6 k-mesh, 11×11×11 k-mesh for the density of states): 41 s on 16 vCPUs (AMD EPYC)."]}}